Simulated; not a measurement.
{"material": "CuGa₂ on AlGaN₂(000-1)", "family": "contacts to nitride semiconductors", "design": {"semiconductor": "AlGaN2", "face": "(000-1)", "contact": "CuGa2"}, "name": "CuGa₂ on AlGaN₂(000-1)", "semiconductor": "AlGaN2", "semiconductor_face": "(000-1)", "contact": "CuGa2", "contact_structure": "relaxed from COD 1524302", "contact_space_group": "P4/mmm", "spin": "none, so any magnetic order is left out", "terminating_element": null, "segregated_element": null, "method": "Periodic cells of alternating semiconductor and contact, each with two interfaces and its own orientation of the contact, which takes the strain. The learned potential PET-MAD chose each cell's endings and arrangement. Our DFT code then relaxed all but the semiconductor's middle in r²SCAN (PAW, 480 eV). A barrier joins r²SCAN's Fermi level to the bulk's HSE06 band edges through the electrostatic potential in that middle, with spin–orbit coupling in the valence edge. It is the named face's, and the interface energy is the mean of that face's and the opposite one's. The interface energy is against the bulk semiconductor and the strained contact, whose strain energy is the learned potential's, at the chemical potentials given, which are in the middle of any range that is left free, and against the pure element for any added atoms. That with no reservoir has each cell at the potentials that favour it least, of those that the two crystals allow with the difference between the two mixed elements held as given. A relaxation has settled once its forces are under 0.12 eV/Å and the next step promises under 0.03 eV, or once they are under 0.35 eV/Å and two steps have gained under 0.03 eV.", "check_against_measurements": {"summary": "This method failed its comparison with measurements on such contacts. Against published electron barriers of 13 contacts on GaN and AlN, it was 1.16 eV off (root mean square), though studies of n-type and p-type layers differ by more than that among themselves. Within one study, the difference between two contacts was 1.00 eV off, which is worse than the 0.42 eV of predicting none. AlGaN₂, BN, most compounds and interface energies are unchecked. That comparison came before the search was made to favour stoichiometric faces, and a rerun of most of its cases was still worse than predicting none. The calculated gaps of GaN and AlN are 3.15 and 5.61 eV, against a measured 3.43 (Liu et al., MRS Proceedings) and 6.02 (Physical Review B 82, 075208, 2010). So these values are this method's, and aren't known to be a real contact's.", "properties": {}}, "notes": ["across this face the ordered alloy is a stack of pure planes, and each face is tried with only three of its four endings, so which parent compound's layer the contact meets, and a surplus of up to a plane, needn't be a preference", "on this polar face the barrier is rough, as the potential's slope in the semiconductor's middle is followed in a straight line to the face", "every interface is clean and at 0 K; the search lets the outer 3 to 4 Å of each crystal mix, which for a reactive metal can take up most or all of the contact, as that may be only 11 Å thick", "the search is short and can miss the lowest arrangement, and the barriers have no image lowering or band bending", "the k-mesh is shifted to leave out the zone's centre, so states at a band's very edge aren't sampled; a negative barrier means that the Fermi level lies in the band, and its size is rough", "VASP supplied the band edges' small steps from the k-mesh to the true extrema, and the spin–orbit shift", "the two mixed elements' chemical potentials differ as the energies of formation of AlN and GaN do, or as nearly as the contact allows", "in choosing the cells, any more or less N than a stoichiometric face has was priced at whichever end of the semiconductor's range of chemical potentials favours it least", "AlGaN₂ is an ordered crystal, which stands for the alloy with equal parts", "the search could add or remove outer atoms, so the element that meets the contact needn't be the one that usually ends this face"], "electron_barrier_eV": 1.33, "hole_barrier_eV": 2.85, "hse06_band_gap_eV": 4.18, "interface_energy_J_per_m2": 1.05, "interface_energy_with_no_reservoir_J_per_m2": 1.08, "values_are": "means over the cells", "cells_without_a_result": 0, "barrier_standard_error_eV": 0.21, "barrier_standard_error_is": "from these cells' scatter", "chemical_potentials_against_the_elements_eV": {"Al": -2.02, "Ga": -0.06, "N": -1.23, "Cu": -0.12}, "cells": [{"contact_face": "(001)", "contact_strains_percent": [-2.2, -3.2], "area_angstrom2": 60.0, "formula": "Al35Cu16Ga65N70", "electron_barrier_eV": 1.6, "hole_barrier_eV": 2.59, "interface_energy_J_per_m2": 0.97, "rough_electron_barrier_at_the_opposite_face_eV": 1.98, "k_mesh": [6, 2, 1], "largest_force_eV_per_angstrom": 0.119, "relaxation_settled": true, "thickest_mixed_layer_angstrom": 0.0, "contact_atoms": 53, "contact_atoms_over_3.6_angstrom_from_the_semiconductors": 34, "structure_from_the_learned_potential": {"lattice_angstrom": [[4.718, 2.724, 0.0], [-7.864, 8.172, 0.0], [-2.181, -1.307, 37.242]], "species": ["Ga", "Ga", "Ga", "Ga", "Ga", "Ga", "Ga", "Ga", "Ga", "Ga", "Ga", "Ga", "Ga", "Ga", "Ga", "N", "N", "N", "N", "N", "N", "N", "Al", "Al", "Al", "Al", "Al", "Al", "Al", "N", "N", "N", "N", "N", "N", "N", "Ga", "Ga", "Ga", "Ga", "Ga", "Ga", "Ga", "N", "N", "N", "N", "N", "N", "N", "Al", "Al", "Al", "Al", "Al", "Al", "Al", "N", "N", "N", "N", "N", "N", "N", "Ga", "Ga", "Ga", "Ga", "Ga", "Ga", "Ga", "N", "N", "N", "N", "N", "N", "N", "Al", "Al", "Al", "Al", "Al", "Al", "Al", "N", "N", "N", "N", "N", "N", "N", "Ga", "Ga", "Ga", "Ga", "Ga", "Ga", "Ga", "N", "N", "N", "N", "N", "N", "N", "Al", "Al", "Al", "Al", "Al", "Al", "Al", "N", "N", "N", "N", "N", "N", "N", "Ga", "Ga", "Ga", "Ga", "Ga", "Ga", "Ga", "N", "N", "N", "N", "N", "N", "N", "Al", "Al", "Al", "Al", "Al", "Al", "Al", "N", "N", "N", "N", "N", "N", "N", "Ga", "Ga", "Ga", "Ga", "Ga", "Ga", "Cu", "Cu", "Cu", "Cu", "Cu", "Cu", "Cu", "Cu", "Ga", "Ga", "Ga", "Ga", "Ga", "Ga", "Ga", "Ga", "Ga", "Ga", "Ga", "Ga", "Ga", "Ga", "Ga", "Ga", "Cu", "Cu", "Cu", "Cu", "Cu", "Cu", "Cu", "Cu"], "cartesian_positions_angstrom": [[-1.655, 6.128, -15.558], [-3.059, 8.53, -15.533], [-0.279, 3.738, -15.554], [3.398, 2.778, -15.525], [1.104, 1.316, -15.526], [-4.01, 4.715, -15.564], [-5.367, 7.064, -15.524], [2.031, 5.142, -15.564], [-3.157, 3.619, -13.071], [-4.738, 6.365, -13.055], [3.148, 3.603, -13.049], [1.555, 0.921, -13.041], [-3.14, 9.054, -13.038], [-0.009, 3.634, -13.044], [-1.574, 6.343, -13.043], [-3.159, 5.446, -12.382], [-4.733, 8.186, -12.366], [-1.577, 2.707, -12.381], [-3.136, 10.872, -12.365], [-1.563, 8.155, -12.366], [1.563, 2.738, -12.364], [0.001, 5.448, -12.372], [-3.147, 5.447, -10.47], [-4.719, 8.174, -10.461], [-1.572, 2.72, -10.47], [-7.858, 8.166, -10.46], [-1.568, 8.167, -10.462], [1.573, 2.728, -10.461], [0.004, 5.448, -10.467], [-3.144, 3.631, -9.91], [-4.717, 6.356, -9.906], [1.573, 0.91, -9.902], [-3.143, 9.075, -9.902], [3.149, 3.629, -9.906], [-1.572, 6.35, -9.907], [-0.004, 3.631, -9.906], [-4.718, 6.355, -7.933], [-3.145, 3.631, -7.935], [1.572, 0.908, -7.93], [-3.144, 9.078, -7.93], [-1.573, 6.353, -7.934], [3.146, 3.631, -7.932], [-0.001, 3.631, -7.933], [0.0, 5.447, -7.28], [-3.146, 5.446, -7.279], [1.572, 2.724, -7.279], [-1.573, 2.723, -7.279], [-1.572, 8.169, -7.279], [-0.001, -0.002, -7.278], [-4.719, 8.171, -7.278], [-4.718, 8.171, -5.378], [-3.143, 5.447, -5.379], [-1.571, 8.172, -5.379], [-1.572, 2.724, -5.379], [0.001, 5.447, -5.38], [0.001, -0.001, -5.379], [1.574, 2.724, -5.379], [-6.291, 9.08, -4.812], [-4.717, 6.354, -4.812], [-3.146, 9.078, -4.811], [-3.146, 3.631, -4.812], [-1.572, 6.355, -4.812], [3.146, 3.631, -4.812], [-0.0, 3.63, -4.812], [-6.291, 9.08, -2.846], [-4.718, 6.356, -2.846], [-3.145, 9.08, -2.846], [-3.145, 3.632, -2.846], [-1.573, 6.356, -2.846], [3.145, 3.632, -2.846], [0.0, 3.632, -2.846], [-4.718, 8.172, -2.178], [-3.145, 5.448, -2.178], [-1.573, 8.172, -2.178], [-1.573, 2.724, -2.178], [0.0, 5.448, -2.178], [0.0, 0.0, -2.178], [1.573, 2.724, -2.178], [-4.718, 8.172, -0.286], [-3.145, 5.448, -0.286], [-1.573, 8.172, -0.286], [-1.573, 2.724, -0.286], [0.0, 5.448, -0.286], [0.0, 0.0, -0.286], [1.573, 2.724, -0.286], [-6.291, 9.08, 0.286], [-4.718, 6.356, 0.286], [-3.145, 9.08, 0.286], [-3.145, 3.632, 0.286], [-1.573, 6.356, 0.286], [3.145, 3.632, 0.286], [0.0, 3.632, 0.286], [-6.291, 9.08, 2.252], [-4.718, 6.356, 2.252], [-3.145, 9.08, 2.252], [-3.145, 3.632, 2.252], [-1.573, 6.356, 2.252], [3.145, 3.632, 2.252], [0.0, 3.632, 2.252], [-4.718, 8.172, 2.919], [-3.145, 5.448, 2.919], [-1.573, 8.172, 2.919], [-1.573, 2.724, 2.919], [0.0, 5.448, 2.919], [0.0, 0.0, 2.919], [1.573, 2.724, 2.919], [-4.719, 8.172, 4.805], [-3.145, 5.446, 4.81], [-1.572, 8.174, 4.805], [-1.574, 2.725, 4.81], [0.005, 5.451, 4.805], [-0.0, -0.0, 4.806], [1.574, 2.724, 4.806], [-6.293, 9.077, 5.397], [-4.723, 6.362, 5.392], [-3.149, 9.08, 5.396], [-3.145, 3.632, 5.392], [-1.572, 6.36, 5.379], [3.148, 3.626, 5.394], [0.004, 3.631, 5.38], [-1.569, 6.354, 7.326], [-0.002, 3.638, 7.328], [-3.15, 9.078, 7.347], [-4.717, 6.364, 7.346], [1.569, 0.907, 7.348], [3.151, 3.631, 7.348], [-3.146, 3.632, 7.358], [-3.144, 5.466, 7.992], [-0.011, 5.444, 8.007], [-1.576, 8.173, 8.018], [-1.558, 2.718, 7.998], [1.57, 2.723, 8.021], [-3.14, 10.886, 8.052], [-4.726, 8.183, 8.053], [-3.115, 5.387, 9.872], [-1.573, 8.142, 9.886], [1.546, 2.741, 9.889], [0.052, 5.48, 9.904], [-3.14, 10.888, 9.93], [-4.724, 8.182, 9.931], [-1.613, 2.782, 9.879], [-3.142, 3.638, 10.404], [-4.715, 6.344, 10.446], [-1.568, 6.344, 10.492], [3.138, 3.64, 10.451], [1.558, 0.936, 10.546], [-3.13, 9.054, 10.546], [-0.009, 3.645, 10.494], [-4.604, 6.134, 12.315], [3.03, 3.809, 12.324], [-1.526, 6.23, 12.435], [1.461, 1.097, 12.497], [-0.088, 3.746, 12.436], [-3.045, 8.904, 12.499], [0.35, 5.656, 14.055], [-1.935, 4.337, 14.066], [-3.296, 6.789, 14.125], [-0.503, 1.946, 14.13], [-1.089, 8.052, 14.128], [1.701, 3.227, 14.134], [-4.726, 9.091, 14.231], [-7.079, 7.726, 14.231], [-5.197, 7.18, 15.813], [1.278, 1.415, 15.884], [-0.112, 3.816, 15.828], [-1.477, 6.184, 15.824], [-2.865, 8.59, 15.882], [3.611, 2.821, 15.818], [2.243, 5.185, 15.683], [-3.833, 4.816, 15.674], [-5.217, 7.218, 18.307], [1.276, 1.423, 18.361], [-0.091, 3.794, 18.32], [-1.471, 6.184, 18.316], [-2.841, 8.554, 18.36], [3.649, 2.756, 18.313], [2.271, 5.144, 18.211], [-3.835, 4.823, 18.203], [-4.72, 9.078, 20.016], [1.785, 3.315, 19.982], [0.43, 5.693, 19.937], [-0.948, 8.055, 19.975], [-7.075, 7.712, 20.016], [-0.618, 1.92, 19.973], [-2.0, 4.29, 19.917], [-3.36, 6.669, 19.962]]}, "structure_relaxed_in_r2scan": {"lattice_angstrom": [[4.718, 2.724, 0.0], [-7.864, 8.172, 0.0], [-2.238, -1.331, 37.267]], "species": ["Ga", "Ga", "Ga", "Ga", "Ga", "Ga", "Ga", "Ga", "Ga", "Ga", "Ga", "Ga", "Ga", "Ga", "Ga", "N", "N", "N", "N", "N", "N", "N", "Al", "Al", "Al", "Al", "Al", "Al", "Al", "N", "N", "N", "N", "N", "N", "N", "Ga", "Ga", "Ga", "Ga", "Ga", "Ga", "Ga", "N", "N", "N", "N", "N", "N", "N", "Al", "Al", "Al", "Al", "Al", "Al", "Al", "N", "N", "N", "N", "N", "N", "N", "Ga", "Ga", "Ga", "Ga", "Ga", "Ga", "Ga", "N", "N", "N", "N", "N", "N", "N", "Al", "Al", "Al", "Al", "Al", "Al", "Al", "N", "N", "N", "N", "N", "N", "N", "Ga", "Ga", "Ga", "Ga", "Ga", "Ga", "Ga", "N", "N", "N", "N", "N", "N", "N", "Al", "Al", "Al", "Al", "Al", "Al", "Al", "N", "N", "N", "N", "N", "N", "N", "Ga", "Ga", "Ga", "Ga", "Ga", "Ga", "Ga", "N", "N", "N", "N", "N", "N", "N", "Al", "Al", "Al", "Al", "Al", "Al", "Al", "N", "N", "N", "N", "N", "N", "N", "Ga", "Ga", "Ga", "Ga", "Ga", "Ga", "Cu", "Cu", "Cu", "Cu", "Cu", "Cu", "Cu", "Cu", "Ga", "Ga", "Ga", "Ga", "Ga", "Ga", "Ga", "Ga", "Ga", "Ga", "Ga", "Ga", "Ga", "Ga", "Ga", "Ga", "Cu", "Cu", "Cu", "Cu", "Cu", "Cu", "Cu", "Cu"], "cartesian_positions_angstrom": [[-1.598, 6.17, -15.58], [-3.004, 8.606, -15.544], [-0.205, 3.753, -15.575], [3.459, 2.84, -15.536], [1.194, 1.316, -15.538], [-3.951, 4.745, -15.598], [-5.287, 7.083, -15.535], [2.102, 5.18, -15.591], [-3.168, 3.613, -13.058], [-4.758, 6.375, -13.053], [3.144, 3.585, -13.052], [1.541, 0.926, -13.052], [-3.145, 9.047, -13.054], [-0.015, 3.636, -13.072], [-1.578, 6.343, -13.075], [-3.168, 5.447, -12.393], [-4.743, 8.191, -12.36], [-1.581, 2.7, -12.389], [-3.141, 10.864, -12.356], [-1.572, 8.147, -12.358], [1.55, 2.738, -12.356], [-0.012, 5.443, -12.366], [-3.155, 5.446, -10.484], [-4.728, 8.177, -10.466], [-1.578, 2.715, -10.481], [-7.865, 8.161, -10.464], [-1.576, 8.162, -10.469], [1.562, 2.726, -10.467], [-0.008, 5.444, -10.475], [-3.149, 3.629, -9.912], [-4.724, 6.355, -9.904], [1.564, 0.91, -9.894], [-3.148, 9.071, -9.894], [3.142, 3.627, -9.901], [-1.581, 6.347, -9.902], [-0.012, 3.63, -9.9], [-4.721, 6.354, -7.938], [-3.148, 3.63, -7.943], [1.569, 0.907, -7.932], [-3.148, 9.076, -7.932], [-1.577, 6.352, -7.938], [3.142, 3.63, -7.936], [-0.006, 3.63, -7.937], [-0.002, 5.447, -7.279], [-3.149, 5.445, -7.277], [1.569, 2.724, -7.275], [-1.578, 2.723, -7.276], [-1.574, 8.168, -7.276], [-0.004, -0.002, -7.274], [-4.722, 8.169, -7.274], [-4.72, 8.17, -5.38], [-3.147, 5.446, -5.382], [-1.574, 8.17, -5.382], [-1.575, 2.723, -5.382], [-0.001, 5.447, -5.383], [-0.002, -0.001, -5.38], [1.571, 2.724, -5.381], [-6.292, 9.08, -4.807], [-4.719, 6.355, -4.807], [-3.146, 9.078, -4.808], [-3.147, 3.631, -4.808], [-1.574, 6.354, -4.808], [3.144, 3.632, -4.807], [-0.002, 3.631, -4.808], [-6.291, 9.08, -2.846], [-4.718, 6.356, -2.846], [-3.145, 9.08, -2.846], [-3.145, 3.632, -2.846], [-1.573, 6.356, -2.846], [3.145, 3.632, -2.846], [0.0, 3.632, -2.846], [-4.718, 8.172, -2.178], [-3.145, 5.448, -2.178], [-1.573, 8.172, -2.178], [-1.573, 2.724, -2.178], [0.0, 5.448, -2.178], [0.0, 0.0, -2.178], [1.573, 2.724, -2.178], [-4.718, 8.172, -0.286], [-3.145, 5.448, -0.286], [-1.573, 8.172, -0.286], [-1.573, 2.724, -0.286], [0.0, 5.448, -0.286], [0.0, 0.0, -0.286], [1.573, 2.724, -0.286], [-6.291, 9.08, 0.286], [-4.718, 6.356, 0.286], [-3.145, 9.08, 0.286], [-3.145, 3.632, 0.286], [-1.573, 6.356, 0.286], [3.145, 3.632, 0.286], [0.0, 3.632, 0.286], [-6.291, 9.08, 2.252], [-4.718, 6.356, 2.252], [-3.145, 9.08, 2.252], [-3.145, 3.632, 2.252], [-1.573, 6.356, 2.252], [3.145, 3.632, 2.252], [0.0, 3.632, 2.252], [-4.718, 8.172, 2.919], [-3.145, 5.448, 2.919], [-1.573, 8.172, 2.919], [-1.573, 2.724, 2.919], [0.0, 5.448, 2.919], [0.0, 0.0, 2.919], [1.573, 2.724, 2.919], [-4.719, 8.172, 4.808], [-3.144, 5.447, 4.812], [-1.571, 8.174, 4.808], [-1.573, 2.725, 4.812], [0.006, 5.451, 4.808], [-0.0, -0.001, 4.808], [1.575, 2.724, 4.808], [-6.291, 9.078, 5.396], [-4.72, 6.362, 5.393], [-3.147, 9.08, 5.396], [-3.143, 3.633, 5.394], [-1.57, 6.36, 5.378], [3.149, 3.627, 5.393], [0.005, 3.632, 5.379], [-1.566, 6.353, 7.33], [0.001, 3.638, 7.33], [-3.144, 9.077, 7.349], [-4.714, 6.366, 7.351], [1.572, 0.91, 7.349], [3.156, 3.63, 7.351], [-3.144, 3.632, 7.367], [-3.141, 5.469, 7.994], [-0.01, 5.442, 8.004], [-1.57, 8.171, 8.013], [-1.552, 2.716, 7.996], [1.573, 2.726, 8.014], [-3.135, 10.885, 8.043], [-4.722, 8.186, 8.044], [-3.113, 5.392, 9.888], [-1.567, 8.143, 9.889], [1.55, 2.744, 9.89], [0.053, 5.479, 9.913], [-3.13, 10.888, 9.928], [-4.718, 8.189, 9.93], [-1.606, 2.78, 9.89], [-3.137, 3.637, 10.391], [-4.713, 6.357, 10.442], [-1.562, 6.347, 10.496], [3.149, 3.635, 10.443], [1.562, 0.942, 10.533], [-3.12, 9.054, 10.533], [-0.003, 3.647, 10.497], [-4.645, 6.21, 12.32], [3.07, 3.761, 12.324], [-1.522, 6.249, 12.444], [1.46, 1.106, 12.489], [-0.069, 3.731, 12.445], [-3.022, 8.891, 12.49], [0.341, 5.653, 14.07], [-1.938, 4.331, 14.078], [-3.298, 6.734, 14.137], [-0.54, 1.956, 14.143], [-1.059, 8.038, 14.135], [1.707, 3.247, 14.134], [-4.721, 9.075, 14.196], [-7.088, 7.726, 14.201], [-5.209, 7.184, 15.81], [1.269, 1.42, 15.862], [-0.13, 3.828, 15.831], [-1.468, 6.162, 15.829], [-2.862, 8.57, 15.86], [3.615, 2.802, 15.812], [2.232, 5.183, 15.702], [-3.833, 4.802, 15.7], [-5.222, 7.229, 18.277], [1.268, 1.433, 18.32], [-0.095, 3.794, 18.306], [-1.48, 6.194, 18.305], [-2.842, 8.556, 18.321], [3.653, 2.759, 18.28], [2.274, 5.145, 18.208], [-3.836, 4.843, 18.206], [-4.729, 9.093, 19.969], [1.799, 3.32, 19.949], [0.435, 5.701, 19.898], [-0.95, 8.068, 19.949], [-7.069, 7.706, 19.977], [-0.608, 1.899, 19.955], [-2.009, 4.283, 19.904], [-3.388, 6.688, 19.945]]}}, {"contact_face": "(001)", "contact_strains_percent": [-3.2, -6.9], "area_angstrom2": 42.8, "formula": "Al20Cu12Ga48N45", "electron_barrier_eV": 0.96, "hole_barrier_eV": 3.23, "interface_energy_J_per_m2": 0.78, "rough_electron_barrier_at_the_opposite_face_eV": 2.34, "k_mesh": [6, 4, 1], "largest_force_eV_per_angstrom": 0.084, "relaxation_settled": true, "thickest_mixed_layer_angstrom": 0.0, "contact_atoms": 40, "contact_atoms_over_3.6_angstrom_from_the_semiconductors": 25, "structure_from_the_learned_potential": {"lattice_angstrom": [[4.718, 2.724, 0.0], [-6.291, 5.448, 0.0], [-2.653, 2.418, 35.01]], "species": ["Ga", "Ga", "Ga", "Ga", "Ga", "Ga", "Ga", "Ga", "Ga", "Ga", "Ga", "N", "N", "N", "N", "N", "Ga", "Ga", "Ga", "Ga", "Ga", "N", "N", "N", "N", "N", "Al", "Al", "Al", "Al", "Al", "N", "N", "N", "N", "N", "Ga", "Ga", "Ga", "Ga", "Ga", "N", "N", "N", "N", "N", "Al", "Al", "Al", "Al", "Al", "N", "N", "N", "N", "N", "Ga", "Ga", "Ga", "Ga", "Ga", "N", "N", "N", "N", "N", "Al", "Al", "Al", "Al", "Al", "N", "N", "N", "N", "N", "Ga", "Ga", "Ga", "Ga", "Ga", "N", "N", "N", "N", "N", "Al", "Al", "Al", "Al", "Al", "N", "N", "N", "N", "N", "Ga", "Ga", "Ga", "Ga", "Ga", "Cu", "Cu", "Cu", "Cu", "Cu", "Cu", "Ga", "Ga", "Ga", "Ga", "Ga", "Ga", "Ga", "Ga", "Ga", "Ga", "Ga", "Ga", "Cu", "Cu", "Cu", "Cu", "Cu", "Cu"], "cartesian_positions_angstrom": [[0.211, 5.439, -13.085], [1.547, 3.145, -13.076], [-1.102, 7.747, -13.073], [-3.408, 6.31, -13.064], [-0.828, 1.849, -13.073], [-2.111, 4.07, -13.063], [-1.553, 2.729, -10.576], [-3.134, 5.464, -10.568], [-6.27, 5.44, -10.562], [1.578, 2.737, -10.557], [0.012, 5.448, -10.556], [3.162, 3.63, -9.899], [-3.133, 3.64, -9.899], [1.576, 0.92, -9.892], [-1.562, 6.349, -9.887], [0.002, 3.636, -9.887], [3.148, 3.63, -7.928], [-3.144, 3.632, -7.928], [1.572, 0.909, -7.924], [-1.572, 6.353, -7.922], [-0.001, 3.631, -7.922], [-1.574, 2.722, -7.282], [-3.147, 5.447, -7.281], [-6.29, 5.446, -7.281], [1.574, 2.725, -7.281], [0.002, 5.448, -7.281], [-3.144, 5.447, -5.377], [-1.572, 2.724, -5.378], [0.002, 5.448, -5.377], [0.001, -0.0, -5.378], [1.574, 2.724, -5.378], [-4.718, 6.355, -4.813], [-3.145, 3.631, -4.813], [-1.572, 6.355, -4.813], [3.146, 3.631, -4.813], [0.0, 3.631, -4.813], [-4.718, 6.356, -2.846], [-3.145, 3.632, -2.846], [-1.573, 6.356, -2.846], [3.145, 3.632, -2.846], [0.0, 3.632, -2.846], [-3.145, 5.448, -2.178], [-1.573, 2.724, -2.178], [0.0, 5.448, -2.178], [0.0, 0.0, -2.178], [1.573, 2.724, -2.178], [-3.145, 5.448, -0.286], [-1.573, 2.724, -0.286], [0.0, 5.448, -0.286], [0.0, 0.0, -0.286], [1.573, 2.724, -0.286], [-4.718, 6.356, 0.286], [-3.145, 3.632, 0.286], [-1.573, 6.356, 0.286], [3.145, 3.632, 0.286], [0.0, 3.632, 0.286], [-4.718, 6.356, 2.252], [-3.145, 3.632, 2.252], [-1.573, 6.356, 2.252], [3.145, 3.632, 2.252], [0.0, 3.632, 2.252], [-3.145, 5.448, 2.919], [-1.573, 2.724, 2.919], [0.0, 5.448, 2.919], [0.0, 0.0, 2.919], [1.573, 2.724, 2.919], [-3.144, 5.448, 4.803], [-1.571, 2.723, 4.803], [0.001, 5.449, 4.803], [0.001, 0.0, 4.803], [1.575, 2.724, 4.804], [-4.718, 6.355, 5.394], [-3.144, 3.632, 5.395], [-1.572, 6.356, 5.398], [3.146, 3.632, 5.4], [0.0, 3.632, 5.393], [-0.001, 3.632, 7.337], [1.571, 0.907, 7.337], [-3.146, 3.635, 7.34], [-1.57, 6.355, 7.345], [3.148, 3.634, 7.349], [1.571, 2.722, 8.026], [-3.148, 5.453, 8.031], [0.004, 5.443, 8.033], [-1.575, 2.731, 8.038], [-6.289, 5.446, 8.043], [1.568, 2.717, 9.89], [-3.151, 5.46, 9.898], [0.015, 5.434, 9.901], [-1.579, 2.748, 9.907], [-6.28, 5.439, 9.914], [3.14, 3.64, 10.471], [-1.559, 6.33, 10.498], [-3.162, 3.658, 10.513], [0.011, 3.615, 10.516], [1.569, 0.916, 10.52], [3.098, 3.707, 12.379], [-1.461, 6.124, 12.436], [-3.295, 3.856, 12.467], [0.071, 3.504, 12.483], [1.544, 0.97, 12.486], [-5.26, 4.703, 14.192], [1.948, 2.819, 14.193], [-1.634, 3.799, 14.208], [-0.263, 1.546, 14.186], [0.699, 5.116, 14.221], [-3.01, 6.026, 14.22], [-2.156, 1.942, 15.9], [-3.466, 4.205, 15.951], [1.502, 1.04, 15.966], [0.179, 3.332, 15.958], [-1.131, 5.614, 15.934], [3.858, 2.423, 15.883], [-2.173, 1.954, 18.42], [-3.483, 4.217, 18.451], [1.495, 1.036, 18.462], [0.192, 3.303, 18.452], [-1.116, 5.573, 18.432], [3.857, 2.404, 18.408], [-1.638, 3.762, 20.17], [-2.94, 6.043, 20.148], [2.034, 2.871, 20.157], [0.707, 5.13, 20.177], [-5.338, 4.664, 20.169], [-0.352, 1.484, 20.176]]}, "structure_relaxed_in_r2scan": {"lattice_angstrom": [[4.718, 2.724, 0.0], [-6.291, 5.448, 0.0], [-2.549, 2.381, 34.979]], "species": ["Ga", "Ga", "Ga", "Ga", "Ga", "Ga", "Ga", "Ga", "Ga", "Ga", "Ga", "N", "N", "N", "N", "N", "Ga", "Ga", "Ga", "Ga", "Ga", "N", "N", "N", "N", "N", "Al", "Al", "Al", "Al", "Al", "N", "N", "N", "N", "N", "Ga", "Ga", "Ga", "Ga", "Ga", "N", "N", "N", "N", "N", "Al", "Al", "Al", "Al", "Al", "N", "N", "N", "N", "N", "Ga", "Ga", "Ga", "Ga", "Ga", "N", "N", "N", "N", "N", "Al", "Al", "Al", "Al", "Al", "N", "N", "N", "N", "N", "Ga", "Ga", "Ga", "Ga", "Ga", "N", "N", "N", "N", "N", "Al", "Al", "Al", "Al", "Al", "N", "N", "N", "N", "N", "Ga", "Ga", "Ga", "Ga", "Ga", "Cu", "Cu", "Cu", "Cu", "Cu", "Cu", "Ga", "Ga", "Ga", "Ga", "Ga", "Ga", "Ga", "Ga", "Ga", "Ga", "Ga", "Ga", "Cu", "Cu", "Cu", "Cu", "Cu", "Cu"], "cartesian_positions_angstrom": [[0.115, 5.464, -13.086], [1.467, 3.132, -13.072], [-1.226, 7.795, -13.065], [-3.5, 6.304, -13.064], [-0.962, 1.899, -13.06], [-2.228, 4.104, -13.117], [-1.535, 2.71, -10.589], [-3.125, 5.464, -10.589], [-6.26, 5.426, -10.578], [1.584, 2.736, -10.578], [0.016, 5.44, -10.586], [3.171, 3.616, -9.889], [-3.121, 3.631, -9.914], [1.584, 0.916, -9.888], [-1.552, 6.341, -9.877], [0.011, 3.634, -9.878], [3.156, 3.624, -7.942], [-3.136, 3.629, -7.955], [1.578, 0.908, -7.942], [-1.564, 6.348, -7.938], [0.006, 3.63, -7.938], [-1.568, 2.719, -7.273], [-3.141, 5.442, -7.273], [-6.282, 5.442, -7.268], [1.58, 2.722, -7.268], [0.012, 5.447, -7.27], [-3.142, 5.445, -5.386], [-1.57, 2.722, -5.386], [0.006, 5.447, -5.385], [0.005, -0.002, -5.384], [1.577, 2.722, -5.384], [-4.714, 6.354, -4.798], [-3.141, 3.63, -4.798], [-1.569, 6.353, -4.799], [3.15, 3.63, -4.798], [0.003, 3.63, -4.799], [-4.718, 6.356, -2.846], [-3.145, 3.632, -2.846], [-1.573, 6.356, -2.846], [3.145, 3.632, -2.846], [0.0, 3.632, -2.846], [-3.145, 5.448, -2.178], [-1.573, 2.724, -2.178], [0.0, 5.448, -2.178], [0.0, 0.0, -2.178], [1.573, 2.724, -2.178], [-3.145, 5.448, -0.286], [-1.573, 2.724, -0.286], [0.0, 5.448, -0.286], [0.0, 0.0, -0.286], [1.573, 2.724, -0.286], [-4.718, 6.356, 0.286], [-3.145, 3.632, 0.286], [-1.573, 6.356, 0.286], [3.145, 3.632, 0.286], [0.0, 3.632, 0.286], [-4.718, 6.356, 2.252], [-3.145, 3.632, 2.252], [-1.573, 6.356, 2.252], [3.145, 3.632, 2.252], [0.0, 3.632, 2.252], [-3.145, 5.448, 2.919], [-1.573, 2.724, 2.919], [0.0, 5.448, 2.919], [0.0, 0.0, 2.919], [1.573, 2.724, 2.919], [-3.145, 5.45, 4.809], [-1.573, 2.725, 4.809], [-0.0, 5.45, 4.809], [-0.001, 0.001, 4.809], [1.573, 2.726, 4.81], [-4.72, 6.357, 5.389], [-3.146, 3.635, 5.39], [-1.572, 6.358, 5.393], [3.147, 3.635, 5.396], [-0.001, 3.634, 5.388], [-0.001, 3.635, 7.344], [1.568, 0.909, 7.345], [-3.147, 3.64, 7.348], [-1.571, 6.359, 7.353], [3.148, 3.637, 7.358], [1.571, 2.725, 8.007], [-3.149, 5.458, 8.015], [0.005, 5.446, 8.017], [-1.577, 2.736, 8.021], [-6.29, 5.448, 8.032], [1.566, 2.722, 9.892], [-3.151, 5.468, 9.906], [0.016, 5.441, 9.909], [-1.579, 2.756, 9.913], [-6.28, 5.444, 9.93], [3.136, 3.649, 10.444], [-1.556, 6.332, 10.48], [-3.162, 3.669, 10.487], [0.012, 3.619, 10.487], [1.569, 0.925, 10.494], [3.081, 3.736, 12.368], [-1.433, 6.078, 12.434], [-3.293, 3.889, 12.461], [0.072, 3.479, 12.472], [1.542, 0.974, 12.482], [-5.287, 4.705, 14.165], [1.95, 2.814, 14.171], [-1.639, 3.772, 14.173], [-0.277, 1.526, 14.174], [0.688, 5.114, 14.161], [-3.009, 6.023, 14.182], [-2.177, 1.933, 15.875], [-3.482, 4.193, 15.898], [1.492, 1.029, 15.931], [0.173, 3.337, 15.912], [-1.134, 5.609, 15.892], [3.848, 2.411, 15.871], [-2.175, 1.955, 18.373], [-3.484, 4.223, 18.378], [1.5, 1.036, 18.404], [0.19, 3.293, 18.389], [-1.124, 5.563, 18.38], [3.855, 2.4, 18.376], [-1.64, 3.75, 20.114], [-2.928, 6.032, 20.108], [2.037, 2.883, 20.101], [0.711, 5.134, 20.099], [-5.332, 4.649, 20.095], [-0.361, 1.477, 20.106]]}}, {"contact_face": "(101)", "contact_strains_percent": [-1.7, -3.2], "area_angstrom2": 34.3, "formula": "Al16Cu8Ga35N32", "electron_barrier_eV": 1.77, "hole_barrier_eV": 2.41, "interface_energy_J_per_m2": 1.21, "rough_electron_barrier_at_the_opposite_face_eV": 2.2, "k_mesh": [6, 4, 1], "largest_force_eV_per_angstrom": 0.109, "relaxation_settled": true, "thickest_mixed_layer_angstrom": 0.0, "contact_atoms": 27, "contact_atoms_over_3.6_angstrom_from_the_semiconductors": 19, "structure_from_the_learned_potential": {"lattice_angstrom": [[4.718, 2.724, 0.0], [-3.145, 5.448, 0.0], [1.857, 1.972, 33.423]], "species": ["Ga", "Ga", "Cu", "Cu", "Ga", "Ga", "Ga", "Ga", "Ga", "Ga", "N", "N", "Ga", "N", "Ga", "N", "Al", "Al", "Al", "Al", "N", "N", "N", "N", "Ga", "Ga", "Ga", "Ga", "N", "N", "N", "N", "Al", "Al", "Al", "Al", "N", "N", "N", "N", "Ga", "Ga", "Ga", "Ga", "N", "N", "N", "N", "Al", "Al", "Al", "Al", "N", "N", "N", "N", "Ga", "Ga", "Ga", "Ga", "N", "N", "N", "N", "Al", "Al", "Al", "Al", "N", "N", "N", "N", "Ga", "Ga", "Ga", "Ga", "Cu", "Cu", "Ga", "Ga", "Ga", "Cu", "Cu", "Ga", "Ga", "Ga", "Ga", "Cu", "Cu", "Ga", "Ga"], "cartesian_positions_angstrom": [[0.662, 2.222, -12.587], [-1.673, 0.814, -12.867], [-2.49, 4.972, -12.058], [-0.106, 6.365, -12.062], [-0.288, 3.937, -10.759], [-2.666, 2.586, -11.184], [3.44, 2.904, -10.433], [1.365, 1.024, -10.313], [1.558, 0.941, -7.92], [3.14, 3.59, -8.014], [-0.018, 5.433, -7.296], [3.186, 5.421, -7.337], [0.001, 3.647, -8.137], [1.544, 2.768, -7.292], [1.582, 6.343, -7.653], [-0.001, 0.002, -7.242], [-1.542, 2.706, -5.387], [-0.018, 5.43, -5.369], [-0.002, 0.013, -5.342], [1.568, 2.742, -5.393], [1.58, 6.342, -4.86], [-1.571, 6.366, -4.823], [3.142, 3.633, -4.817], [-0.004, 3.629, -4.815], [1.573, 6.356, -2.846], [-1.573, 6.356, -2.846], [3.145, 3.632, -2.846], [0.0, 3.632, -2.846], [-1.573, 2.724, -2.178], [0.0, 5.448, -2.178], [0.0, 0.0, -2.178], [1.573, 2.724, -2.178], [-1.573, 2.724, -0.286], [0.0, 5.448, -0.286], [0.0, 0.0, -0.286], [1.573, 2.724, -0.286], [1.573, 6.356, 0.286], [-1.573, 6.356, 0.286], [3.145, 3.632, 0.286], [0.0, 3.632, 0.286], [1.573, 6.356, 2.252], [-1.573, 6.356, 2.252], [3.145, 3.632, 2.252], [0.0, 3.632, 2.252], [-1.573, 2.724, 2.919], [0.0, 5.448, 2.919], [0.0, 0.0, 2.919], [1.573, 2.724, 2.919], [-1.571, 2.725, 4.806], [0.002, 5.448, 4.811], [0.001, 0.0, 4.806], [1.573, 2.725, 4.806], [1.576, 6.358, 5.392], [-1.575, 6.358, 5.387], [3.145, 3.632, 5.391], [0.0, 3.629, 5.392], [1.566, 0.914, 7.338], [3.146, 3.633, 7.344], [-0.0, 3.625, 7.346], [1.581, 6.362, 7.347], [-0.004, 5.451, 7.989], [1.578, 2.725, 8.031], [4.715, 2.732, 8.035], [-1.573, 2.718, 8.039], [-0.003, 5.454, 9.848], [1.584, 2.725, 9.914], [4.713, 2.734, 9.924], [3.148, 5.441, 9.928], [1.564, 6.358, 10.459], [0.009, 3.642, 10.456], [-1.572, 6.356, 10.489], [3.145, 3.629, 10.554], [1.32, 6.257, 12.401], [0.066, 3.924, 12.387], [-1.287, 6.229, 12.437], [3.074, 3.567, 12.573], [-1.591, 2.955, 13.854], [-2.903, 5.268, 14.04], [0.786, 2.269, 14.215], [1.354, 5.935, 15.522], [-0.864, 4.638, 15.564], [1.35, 3.557, 16.25], [-1.064, 2.188, 16.211], [3.552, 2.469, 16.69], [1.196, 1.096, 16.786], [2.023, 5.056, 18.174], [-0.359, 3.708, 18.115], [1.936, 2.582, 18.791], [-0.477, 1.186, 18.758], [0.984, 6.91, 19.407], [-1.358, 5.514, 19.462]]}, "structure_relaxed_in_r2scan": {"lattice_angstrom": [[4.718, 2.724, 0.0], [-3.145, 5.448, 0.0], [2.088, 1.566, 33.235]], "species": ["Ga", "Ga", "Cu", "Cu", "Ga", "Ga", "Ga", "Ga", "Ga", "Ga", "N", "N", "Ga", "N", "Ga", "N", "Al", "Al", "Al", "Al", "N", "N", "N", "N", "Ga", "Ga", "Ga", "Ga", "N", "N", "N", "N", "Al", "Al", "Al", "Al", "N", "N", "N", "N", "Ga", "Ga", "Ga", "Ga", "N", "N", "N", "N", "Al", "Al", "Al", "Al", "N", "N", "N", "N", "Ga", "Ga", "Ga", "Ga", "N", "N", "N", "N", "Al", "Al", "Al", "Al", "N", "N", "N", "N", "Ga", "Ga", "Ga", "Ga", "Cu", "Cu", "Ga", "Ga", "Ga", "Cu", "Cu", "Ga", "Ga", "Ga", "Ga", "Cu", "Cu", "Ga", "Ga"], "cartesian_positions_angstrom": [[0.639, 2.378, -12.438], [-1.904, 1.305, -12.638], [-2.574, 5.179, -12.061], [-0.171, 6.54, -12.046], [-0.284, 4.06, -10.722], [-2.929, 3.147, -10.588], [3.421, 3.02, -10.383], [1.39, 1.059, -10.26], [1.57, 0.886, -7.88], [3.171, 3.562, -7.959], [0.018, 5.413, -7.281], [3.182, 5.393, -7.31], [0.004, 3.616, -8.051], [1.562, 2.728, -7.266], [1.6, 6.286, -8.006], [0.016, -0.082, -7.248], [-1.556, 2.698, -5.404], [0.014, 5.422, -5.388], [0.007, -0.039, -5.37], [1.572, 2.716, -5.381], [1.587, 6.321, -4.8], [-1.565, 6.339, -4.808], [3.155, 3.61, -4.803], [-0.001, 3.614, -4.799], [1.573, 6.356, -2.846], [-1.573, 6.356, -2.846], [3.145, 3.632, -2.846], [0.0, 3.632, -2.846], [-1.573, 2.724, -2.178], [0.0, 5.448, -2.178], [0.0, 0.0, -2.178], [1.573, 2.724, -2.178], [-1.573, 2.724, -0.286], [0.0, 5.448, -0.286], [0.0, 0.0, -0.286], [1.573, 2.724, -0.286], [1.573, 6.356, 0.286], [-1.573, 6.356, 0.286], [3.145, 3.632, 0.286], [0.0, 3.632, 0.286], [1.573, 6.356, 2.252], [-1.573, 6.356, 2.252], [3.145, 3.632, 2.252], [0.0, 3.632, 2.252], [-1.573, 2.724, 2.919], [0.0, 5.448, 2.919], [0.0, 0.0, 2.919], [1.573, 2.724, 2.919], [-1.578, 2.734, 4.814], [-0.005, 5.458, 4.818], [-0.007, 0.01, 4.814], [1.567, 2.735, 4.814], [1.569, 6.368, 5.393], [-1.582, 6.368, 5.385], [3.138, 3.643, 5.392], [-0.007, 3.64, 5.391], [1.553, 0.935, 7.345], [3.134, 3.657, 7.359], [-0.015, 3.647, 7.356], [1.569, 6.383, 7.36], [-0.017, 5.474, 7.986], [1.563, 2.747, 8.019], [4.706, 2.753, 8.027], [-1.584, 2.744, 8.037], [-0.023, 5.485, 9.861], [1.558, 2.757, 9.917], [4.692, 2.765, 9.934], [3.126, 5.471, 9.952], [1.541, 6.393, 10.447], [-0.013, 3.678, 10.456], [-1.594, 6.389, 10.487], [3.122, 3.656, 10.526], [1.275, 6.306, 12.403], [0.104, 3.971, 12.402], [-1.267, 6.343, 12.446], [2.997, 3.53, 12.556], [-1.646, 2.949, 13.786], [-2.882, 5.267, 14.048], [0.652, 2.251, 14.178], [1.4, 5.896, 15.529], [-0.822, 4.555, 15.582], [1.397, 3.504, 16.187], [-1.056, 2.122, 16.134], [3.578, 2.412, 16.666], [1.214, 1.056, 16.697], [2.122, 4.924, 18.154], [-0.267, 3.564, 18.077], [1.972, 2.487, 18.769], [-0.365, 1.11, 18.728], [1.046, 6.84, 19.196], [-1.258, 5.411, 19.303]]}}, {"contact_face": "(001)", "contact_strains_percent": [1.4, -5.3], "area_angstrom2": 68.5, "formula": "Al32Cu18Ga76N66", "electron_barrier_eV": 0.99, "hole_barrier_eV": 3.19, "interface_energy_J_per_m2": 1.23, "rough_electron_barrier_at_the_opposite_face_eV": 1.71, "k_mesh": [4, 4, 1], "largest_force_eV_per_angstrom": 0.06, "relaxation_settled": true, "thickest_mixed_layer_angstrom": 0.0, "contact_atoms": 62, "contact_atoms_over_3.6_angstrom_from_the_semiconductors": 43, "structure_from_the_learned_potential": {"lattice_angstrom": [[-3.145, 5.448, 0.0], [-7.864, -8.172, 0.0], [-2.344, -1.255, 34.651]], "species": ["Ga", "Ga", "Ga", "Ga", "Ga", "Ga", "Ga", "Ga", "Ga", "Ga", "Ga", "Ga", "Ga", "Ga", "Ga", "Ga", "Ga", "N", "N", "Ga", "Ga", "Ga", "Ga", "N", "N", "N", "N", "N", "N", "N", "N", "Ga", "Ga", "Ga", "Ga", "Ga", "Al", "Al", "Al", "Al", "Al", "Al", "Al", "Al", "N", "N", "N", "N", "N", "N", "N", "N", "Ga", "Ga", "Ga", "Ga", "Ga", "Ga", "Ga", "Ga", "N", "N", "N", "N", "N", "N", "N", "N", "Al", "Al", "Al", "Al", "Al", "Al", "Al", "Al", "N", "N", "N", "N", "N", "N", "N", "N", "Ga", "Ga", "Ga", "Ga", "Ga", "Ga", "Ga", "Ga", "N", "N", "N", "N", "N", "N", "N", "N", "Al", "Al", "Al", "Al", "Al", "Al", "Al", "Al", "N", "N", "N", "N", "N", "N", "N", "N", "Ga", "Ga", "Ga", "Ga", "Ga", "Ga", "Ga", "Ga", "N", "N", "N", "N", "N", "N", "N", "N", "Al", "Al", "Al", "Al", "Al", "Al", "Al", "Al", "N", "N", "N", "N", "N", "N", "N", "N", "Ga", "Ga", "Ga", "Ga", "Ga", "Ga", "Ga", "Ga", "Cu", "Cu", "Cu", "Cu", "Cu", "Cu", "Cu", "Cu", "Cu", "Ga", "Ga", "Ga", "Ga", "Ga", "Ga", "Ga", "Ga", "Ga", "Ga", "Ga", "Ga", "Ga", "Ga", "Ga", "Ga", "Ga", "Ga", "Cu", "Cu", "Cu", "Cu", "Cu", "Cu", "Cu", "Cu", "Cu"], "cartesian_positions_angstrom": [[-8.774, -3.429, -12.934], [-4.542, 3.849, -12.942], [-6.524, -4.983, -12.992], [-5.025, -2.562, -12.942], [-5.924, 1.38, -12.885], [-7.326, -1.029, -12.89], [-3.617, -0.128, -12.905], [-7.902, -7.364, -13.007], [-2.288, 2.339, -12.915], [-6.397, -2.542, -10.733], [-5.757, -5.728, -10.777], [-4.136, 1.079, -10.74], [-3.807, -2.918, -10.602], [-8.62, -3.552, -10.42], [-4.62, 3.726, -10.393], [-0.343, 0.623, -10.523], [-2.105, 2.48, -10.3], [-9.522, -1.845, -9.84], [-4.549, -4.584, -9.789], [-6.09, -0.2, -10.108], [-9.456, -1.791, -7.915], [-4.728, -4.535, -7.873], [-1.564, 0.929, -7.987], [-6.285, -0.007, -7.251], [-4.71, 2.68, -7.292], [-3.11, -0.027, -7.332], [-6.331, -5.415, -7.293], [-7.879, -8.186, -7.302], [-4.698, -2.708, -7.283], [-7.872, -2.69, -7.269], [-1.573, 2.733, -7.268], [-3.113, -1.844, -7.996], [-3.157, 3.616, -7.965], [-7.896, -4.493, -7.968], [-4.694, 0.867, -7.938], [-6.283, -1.83, -7.907], [-7.868, -2.716, -5.361], [-6.284, -0.004, -5.351], [-4.711, 2.711, -5.373], [-6.306, -5.437, -5.375], [-4.708, -2.718, -5.366], [-3.131, -0.01, -5.39], [-9.437, -5.447, -5.364], [-0.006, -0.004, -5.383], [-9.446, -1.809, -4.828], [-4.72, -4.54, -4.826], [-3.134, -1.82, -4.827], [-7.871, -4.532, -4.815], [-6.288, -1.821, -4.815], [-4.705, 0.897, -4.825], [-3.15, 3.63, -4.822], [-1.573, 0.906, -4.827], [-9.436, -1.816, -2.846], [-4.718, -4.54, -2.846], [-3.145, -1.816, -2.846], [-7.864, -4.54, -2.846], [-6.291, -1.816, -2.846], [-4.718, 0.908, -2.846], [-3.145, 3.632, -2.846], [-1.573, 0.908, -2.846], [-7.864, -2.724, -2.178], [-6.291, 0.0, -2.178], [-4.718, 2.724, -2.178], [-6.291, -5.448, -2.178], [-4.718, -2.724, -2.178], [-3.145, 0.0, -2.178], [-9.436, -5.448, -2.178], [0.0, 0.0, -2.178], [-7.864, -2.724, -0.286], [-6.291, 0.0, -0.286], [-4.718, 2.724, -0.286], [-6.291, -5.448, -0.286], [-4.718, -2.724, -0.286], [-3.145, 0.0, -0.286], [-9.436, -5.448, -0.286], [0.0, 0.0, -0.286], [-9.436, -1.816, 0.286], [-4.718, -4.54, 0.286], [-3.145, -1.816, 0.286], [-7.864, -4.54, 0.286], [-6.291, -1.816, 0.286], [-4.718, 0.908, 0.286], [-3.145, 3.632, 0.286], [-1.573, 0.908, 0.286], [-9.436, -1.816, 2.252], [-4.718, -4.54, 2.252], [-3.145, -1.816, 2.252], [-7.864, -4.54, 2.252], [-6.291, -1.816, 2.252], [-4.718, 0.908, 2.252], [-3.145, 3.632, 2.252], [-1.573, 0.908, 2.252], [-7.864, -2.724, 2.919], [-6.291, 0.0, 2.919], [-4.718, 2.724, 2.919], [-6.291, -5.448, 2.919], [-4.718, -2.724, 2.919], [-3.145, 0.0, 2.919], [-9.436, -5.448, 2.919], [0.0, 0.0, 2.919], [-7.862, -2.723, 4.804], [-6.29, 0.0, 4.803], [-4.718, 2.725, 4.803], [-6.29, -5.448, 4.805], [-4.717, -2.724, 4.805], [-3.144, 0.0, 4.805], [-9.434, -5.447, 4.804], [0.001, 0.001, 4.804], [-9.436, -1.817, 5.393], [-4.718, -4.542, 5.396], [-3.146, -1.816, 5.397], [-7.863, -4.538, 5.397], [-6.29, -1.815, 5.395], [-4.718, 0.908, 5.391], [-3.145, 3.631, 5.39], [-1.572, 0.909, 5.397], [-3.144, 3.63, 7.333], [-4.719, 0.911, 7.334], [-9.437, -1.82, 7.338], [-6.289, -1.81, 7.342], [-4.721, -4.545, 7.343], [-7.86, -4.532, 7.345], [-3.148, -1.817, 7.345], [-1.572, 0.913, 7.345], [-3.147, 5.442, 8.026], [-4.716, 2.724, 8.028], [-6.296, -5.457, 8.03], [-4.724, -2.73, 8.031], [-3.149, 0.003, 8.028], [-9.434, -5.438, 8.035], [-6.287, 0.007, 8.036], [-7.86, -2.713, 8.04], [-3.145, 5.429, 9.892], [-4.709, 2.721, 9.894], [-4.735, -2.741, 9.899], [-6.304, -5.472, 9.899], [-3.153, 0.011, 9.894], [-9.424, -5.419, 9.905], [-6.282, 0.015, 9.908], [-7.851, -2.696, 9.912], [-1.564, 0.921, 10.462], [-3.153, -1.825, 10.461], [-4.738, -4.572, 10.496], [-7.839, -4.508, 10.501], [-9.456, -1.846, 10.517], [-6.268, -1.786, 10.52], [-3.15, 3.62, 10.526], [-4.711, 0.924, 10.528], [-1.508, 0.989, 12.377], [-3.194, -1.882, 12.374], [-4.862, -4.767, 12.442], [-7.685, -4.318, 12.445], [-9.556, -2.012, 12.484], [-6.153, -1.633, 12.482], [-3.174, 3.548, 12.5], [-4.685, 0.987, 12.501], [-4.327, -0.858, 14.158], [-7.861, -1.792, 14.202], [-0.4, -0.051, 14.159], [-5.676, -3.319, 14.183], [-6.932, -5.773, 14.192], [-2.878, 1.567, 14.176], [-4.995, 2.975, 14.182], [-9.277, -4.217, 14.201], [-6.445, 0.61, 14.217], [-9.674, -2.237, 15.895], [-7.457, -3.812, 15.874], [-5.146, -5.245, 15.87], [-3.226, 3.498, 15.886], [-8.834, -6.236, 15.797], [-4.644, 1.056, 15.896], [-2.365, -0.449, 15.748], [-6.065, -1.377, 15.899], [-3.769, -2.829, 15.8], [-9.662, -2.285, 18.371], [-7.427, -3.827, 18.346], [-5.154, -5.324, 18.345], [-3.221, 3.474, 18.354], [-8.81, -6.238, 18.3], [-4.646, 1.051, 18.363], [-2.36, -0.459, 18.274], [-6.044, -1.395, 18.369], [-3.758, -2.879, 18.3], [-9.251, -4.262, 20.032], [-6.983, -5.783, 20.034], [-7.846, -1.839, 20.082], [-2.795, 1.521, 19.994], [-0.506, -0.02, 19.992], [-4.202, -0.89, 19.99], [-5.081, 3.037, 19.991], [-5.578, -3.356, 19.99], [-6.49, 0.598, 20.02]]}, "structure_relaxed_in_r2scan": {"lattice_angstrom": [[-3.145, 5.448, 0.0], [-7.864, -8.172, 0.0], [-1.95, -1.347, 34.599]], "species": ["Ga", "Ga", "Ga", "Ga", "Ga", "Ga", "Ga", "Ga", "Ga", "Ga", "Ga", "Ga", "Ga", "Ga", "Ga", "Ga", "Ga", "N", "N", "Ga", "Ga", "Ga", "Ga", "N", "N", "N", "N", "N", "N", "N", "N", "Ga", "Ga", "Ga", "Ga", "Ga", "Al", "Al", "Al", "Al", "Al", "Al", "Al", "Al", "N", "N", "N", "N", "N", "N", "N", "N", "Ga", "Ga", "Ga", "Ga", "Ga", "Ga", "Ga", "Ga", "N", "N", "N", "N", "N", "N", "N", "N", "Al", "Al", "Al", "Al", "Al", "Al", "Al", "Al", "N", "N", "N", "N", "N", "N", "N", "N", "Ga", "Ga", "Ga", "Ga", "Ga", "Ga", "Ga", "Ga", "N", "N", "N", "N", "N", "N", "N", "N", "Al", "Al", "Al", "Al", "Al", "Al", "Al", "Al", "N", "N", "N", "N", "N", "N", "N", "N", "Ga", "Ga", "Ga", "Ga", "Ga", "Ga", "Ga", "Ga", "N", "N", "N", "N", "N", "N", "N", "N", "Al", "Al", "Al", "Al", "Al", "Al", "Al", "Al", "N", "N", "N", "N", "N", "N", "N", "N", "Ga", "Ga", "Ga", "Ga", "Ga", "Ga", "Ga", "Ga", "Cu", "Cu", "Cu", "Cu", "Cu", "Cu", "Cu", "Cu", "Cu", "Ga", "Ga", "Ga", "Ga", "Ga", "Ga", "Ga", "Ga", "Ga", "Ga", "Ga", "Ga", "Ga", "Ga", "Ga", "Ga", "Ga", "Ga", "Cu", "Cu", "Cu", "Cu", "Cu", "Cu", "Cu", "Cu", "Cu"], "cartesian_positions_angstrom": [[-9.062, -3.391, -12.939], [-4.903, 3.934, -12.934], [-6.785, -4.969, -12.891], [-5.399, -2.46, -12.952], [-6.329, 1.507, -13.071], [-7.629, -0.996, -13.088], [-4.054, -0.011, -12.975], [-8.228, -7.277, -12.863], [-2.646, 2.403, -12.972], [-6.415, -3.732, -10.63], [-5.224, -6.21, -10.743], [-3.97, 0.546, -10.423], [-3.243, -3.78, -10.574], [-8.903, -3.722, -10.376], [-5.407, 4.041, -10.415], [-0.454, 0.906, -10.36], [-2.988, 2.891, -10.479], [-9.538, -1.927, -9.803], [-4.858, -4.548, -9.807], [-5.746, -1.292, -10.647], [-9.419, -1.806, -7.894], [-4.717, -4.532, -7.899], [-1.49, 0.91, -8.019], [-6.257, 0.018, -7.29], [-4.67, 2.693, -7.257], [-3.064, -0.0, -7.283], [-6.306, -5.425, -7.269], [-7.821, -8.215, -7.25], [-4.669, -2.69, -7.304], [-7.802, -2.683, -7.282], [-1.526, 2.713, -7.262], [-3.062, -1.821, -7.974], [-3.105, 3.601, -7.949], [-7.862, -4.499, -7.977], [-4.653, 0.894, -7.96], [-6.236, -1.782, -8.02], [-7.834, -2.711, -5.386], [-6.267, 0.003, -5.39], [-4.693, 2.713, -5.372], [-6.289, -5.436, -5.379], [-4.693, -2.706, -5.397], [-3.107, 0.001, -5.388], [-9.412, -5.452, -5.376], [0.018, -0.013, -5.373], [-9.419, -1.81, -4.808], [-4.703, -4.531, -4.819], [-3.12, -1.816, -4.806], [-7.852, -4.526, -4.799], [-6.266, -1.809, -4.805], [-4.693, 0.898, -4.805], [-3.126, 3.622, -4.794], [-1.547, 0.907, -4.795], [-9.436, -1.816, -2.846], [-4.718, -4.54, -2.846], [-3.145, -1.816, -2.846], [-7.864, -4.54, -2.846], [-6.291, -1.816, -2.846], [-4.718, 0.908, -2.846], [-3.145, 3.632, -2.846], [-1.573, 0.908, -2.846], [-7.864, -2.724, -2.178], [-6.291, 0.0, -2.178], [-4.718, 2.724, -2.178], [-6.291, -5.448, -2.178], [-4.718, -2.724, -2.178], [-3.145, 0.0, -2.178], [-9.436, -5.448, -2.178], [0.0, 0.0, -2.178], [-7.864, -2.724, -0.286], [-6.291, 0.0, -0.286], [-4.718, 2.724, -0.286], [-6.291, -5.448, -0.286], [-4.718, -2.724, -0.286], [-3.145, 0.0, -0.286], [-9.436, -5.448, -0.286], [0.0, 0.0, -0.286], [-9.436, -1.816, 0.286], [-4.718, -4.54, 0.286], [-3.145, -1.816, 0.286], [-7.864, -4.54, 0.286], [-6.291, -1.816, 0.286], [-4.718, 0.908, 0.286], [-3.145, 3.632, 0.286], [-1.573, 0.908, 0.286], [-9.436, -1.816, 2.252], [-4.718, -4.54, 2.252], [-3.145, -1.816, 2.252], [-7.864, -4.54, 2.252], [-6.291, -1.816, 2.252], [-4.718, 0.908, 2.252], [-3.145, 3.632, 2.252], [-1.573, 0.908, 2.252], [-7.864, -2.724, 2.919], [-6.291, 0.0, 2.919], [-4.718, 2.724, 2.919], [-6.291, -5.448, 2.919], [-4.718, -2.724, 2.919], [-3.145, 0.0, 2.919], [-9.436, -5.448, 2.919], [0.0, 0.0, 2.919], [-7.868, -2.725, 4.81], [-6.296, -0.002, 4.809], [-4.724, 2.721, 4.809], [-6.297, -5.45, 4.811], [-4.723, -2.727, 4.811], [-3.15, -0.003, 4.811], [-9.44, -5.45, 4.81], [-0.006, -0.002, 4.81], [-9.443, -1.82, 5.387], [-4.725, -4.545, 5.39], [-3.152, -1.82, 5.392], [-7.87, -4.54, 5.393], [-6.296, -1.817, 5.39], [-4.724, 0.905, 5.386], [-3.151, 3.628, 5.386], [-1.579, 0.907, 5.394], [-3.153, 3.624, 7.34], [-4.727, 0.904, 7.341], [-9.448, -1.824, 7.343], [-6.298, -1.813, 7.349], [-4.732, -4.553, 7.349], [-7.872, -4.534, 7.354], [-3.158, -1.827, 7.353], [-1.583, 0.908, 7.356], [-3.157, 5.435, 8.007], [-4.723, 2.718, 8.012], [-6.309, -5.462, 8.013], [-4.735, -2.74, 8.012], [-3.159, -0.008, 8.013], [-9.443, -5.444, 8.025], [-6.296, 0.004, 8.019], [-7.87, -2.714, 8.02], [-3.163, 5.422, 9.893], [-4.725, 2.712, 9.902], [-4.756, -2.757, 9.904], [-6.327, -5.473, 9.904], [-3.176, -0.011, 9.902], [-9.442, -5.423, 9.92], [-6.298, 0.012, 9.915], [-7.87, -2.692, 9.916], [-1.586, 0.907, 10.429], [-3.174, -1.849, 10.436], [-4.759, -4.586, 10.474], [-7.859, -4.503, 10.475], [-9.478, -1.847, 10.486], [-6.281, -1.788, 10.486], [-3.169, 3.618, 10.502], [-4.723, 0.915, 10.504], [-1.584, 0.92, 12.349], [-3.267, -1.984, 12.37], [-4.915, -4.836, 12.44], [-7.674, -4.232, 12.432], [-9.597, -2.019, 12.47], [-6.104, -1.594, 12.467], [-3.179, 3.544, 12.495], [-4.636, 1.006, 12.499], [-4.244, -0.818, 14.152], [-7.824, -1.862, 14.096], [-0.412, -0.031, 14.118], [-5.542, -3.275, 14.149], [-6.863, -5.724, 14.102], [-2.836, 1.603, 14.164], [-4.987, 3.021, 14.148], [-9.273, -4.23, 14.149], [-6.416, 0.615, 14.135], [-9.63, -2.241, 15.771], [-7.402, -3.801, 15.767], [-5.092, -5.262, 15.798], [-3.195, 3.509, 15.831], [-8.772, -6.199, 15.721], [-4.618, 1.081, 15.84], [-2.317, -0.418, 15.74], [-6.029, -1.363, 15.806], [-3.708, -2.813, 15.784], [-9.664, -2.274, 18.249], [-7.409, -3.791, 18.259], [-5.118, -5.234, 18.287], [-3.179, 3.492, 18.314], [-8.809, -6.219, 18.228], [-4.604, 1.108, 18.334], [-2.339, -0.419, 18.256], [-5.985, -1.32, 18.286], [-3.706, -2.815, 18.286], [-9.184, -4.292, 19.954], [-7.004, -5.788, 19.89], [-7.825, -1.781, 19.876], [-2.711, 1.525, 19.998], [-0.51, -0.016, 19.918], [-4.128, -0.861, 19.99], [-5.027, 3.098, 19.982], [-5.574, -3.269, 19.92], [-6.448, 0.669, 19.959]]}}], "run_times": ["structure search with the learned potential PET-MAD, 5 runs (91 to 192 atoms): 642 to 975 s each on 16 vCPUs (AMD EPYC, Intel Xeon).", "r²SCAN relaxation in our DFT code, 4 runs (91 to 192 atoms): 190 to 580 s each on 16 vCPUs (AMD EPYC).", "r²SCAN single point in our DFT code (186 atoms): 685 s on 16 vCPUs (AMD EPYC).", "r²SCAN single point in our DFT code, 3 runs (91 to 192 atoms): 94 to 368 s each on 16 vCPUs (AMD EPYC)."]}